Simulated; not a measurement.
{"series": "The ions of MoCl₃₋ₙ(OH)ₙ, in the gas", "what_changes": "the number of Cl ligands that OH replaces, n", "about": "These values are gathered from the members' own records, and the series may have further members that aren't given here. A pair of members is compared in the methods that have both. The methods disagree on it if two put it in opposite orders, each by more than any stated margin, and it's otherwise too close to tell if one is within that margin. Signs are counted likewise. A percentage is null where the mean size is within the margin. Agreement between methods doesn't show that they're right.", "quantities": [{"quantity": "the vertical ionisation energy, in eV", "methods_and_checks": ["Single points in PySCF, in a triple-zeta basis with diffuse functions (quadruple zeta for CCSD(T)), on ωB97X-D3(BJ) structures, with a shared spin–orbit shift and, unless the value is vertical, zero-point energy. A member may never have been made. The check that follows covers only the members that are marked as within it. On 24 measured vertical ionisation energies of transition metals' compounds (d⁰ and d¹⁰ halides and oxides, metallocenes and two carbonyls), ωB97M-V is off by a mean of 0.22 eV (2.3%), which passes the limit of 5% that was set beforehand, as do its trends."], "members": [{"member": "MoCl3", "ωB97M-V": 9.31, "PBE0-D3(BJ)": 9.18, "r²SCAN-D4": 8.9, "B2GP-PLYP-D3(BJ)": 9.03, "CCSD(T)": 9.13}, {"member": "MoCl2(OH)", "ωB97M-V": 9.08, "PBE0-D3(BJ)": 8.96, "r²SCAN-D4": 8.69, "B2GP-PLYP-D3(BJ)": 8.83, "CCSD(T)": 8.93}, {"member": "Mo(OH)3", "ωB97M-V": 8.4, "PBE0-D3(BJ)": 8.37, "r²SCAN-D4": 8.14, "B2GP-PLYP-D3(BJ)": 8.31, "CCSD(T)": 8.4}], "agreement": {"margin": 0.05, "all methods": {"on_each_member's_sign": {"agree": 3, "disagree": 0}, "on_each_pair's_order": {"agree": 3, "disagree": 0}}, "PBE0-D3(BJ) against ωB97M-V": {"on_each_member's_sign": {"agree": 3, "disagree": 0}, "on_each_pair's_order": {"agree": 3, "disagree": 0}, "mean_difference": -0.0933, "mean_absolute_difference_as_percent_of_the_mean_size": 1.0, "mean_absolute_difference_in_changes_between_members_as_percent_of_their_mean_size": 11.0}, "r²SCAN-D4 against ωB97M-V": {"on_each_member's_sign": {"agree": 3, "disagree": 0}, "on_each_pair's_order": {"agree": 3, "disagree": 0}, "mean_difference": -0.353, "mean_absolute_difference_as_percent_of_the_mean_size": 4.0, "mean_absolute_difference_in_changes_between_members_as_percent_of_their_mean_size": 16.5}, "B2GP-PLYP-D3(BJ) against ωB97M-V": {"on_each_member's_sign": {"agree": 3, "disagree": 0}, "on_each_pair's_order": {"agree": 3, "disagree": 0}, "mean_difference": -0.207, "mean_absolute_difference_as_percent_of_the_mean_size": 2.3, "mean_absolute_difference_in_changes_between_members_as_percent_of_their_mean_size": 20.9}, "CCSD(T) against ωB97M-V": {"on_each_member's_sign": {"agree": 3, "disagree": 0}, "on_each_pair's_order": {"agree": 3, "disagree": 0}, "mean_difference": -0.11, "mean_absolute_difference_as_percent_of_the_mean_size": 1.2, "mean_absolute_difference_in_changes_between_members_as_percent_of_their_mean_size": 19.8}}}, {"quantity": "the adiabatic ionisation energy, in eV", "methods_and_checks": ["Single points in PySCF, in a triple-zeta basis with diffuse functions (quadruple zeta for CCSD(T)), on ωB97X-D3(BJ) structures, with a shared spin–orbit shift and, unless the value is vertical, zero-point energy. A member may never have been made. Each ion has the lowest form that any start reached. Other isomers weren't searched for, and may lie lower. The check that follows covers only the members that are marked as within it. On 23 measured adiabatic ionisation energies of transition metals' compounds (small oxides, carbonyls, Cp compounds and three monofluorides), ωB97M-V is off by a mean of 0.22 eV (2.9%), which passes the limit of 5% that was set beforehand, as do its trends."], "members": [{"member": "MoCl3", "ωB97M-V": 9.11, "PBE0-D3(BJ)": 8.98, "r²SCAN-D4": 8.77, "B2GP-PLYP-D3(BJ)": 8.86, "CCSD(T)": 8.98}, {"member": "MoCl2(OH)", "ωB97M-V": 8.52, "PBE0-D3(BJ)": 8.44, "r²SCAN-D4": 8.27, "B2GP-PLYP-D3(BJ)": 8.34, "CCSD(T)": 8.45}, {"member": "Mo(OH)3", "note": "The singlet of Mo(OH)3⁺ lies too close to its triplet to be sure of its spin.", "ωB97M-V": 7.51, "PBE0-D3(BJ)": 7.5, "r²SCAN-D4": 7.37, "B2GP-PLYP-D3(BJ)": 7.42, "CCSD(T)": 7.53}], "agreement": {"margin": 0.05, "all methods": {"on_each_member's_sign": {"agree": 3, "disagree": 0}, "on_each_pair's_order": {"agree": 3, "disagree": 0}}, "PBE0-D3(BJ) against ωB97M-V": {"on_each_member's_sign": {"agree": 3, "disagree": 0}, "on_each_pair's_order": {"agree": 3, "disagree": 0}, "mean_difference": -0.0733, "mean_absolute_difference_as_percent_of_the_mean_size": 0.9, "mean_absolute_difference_in_changes_between_members_as_percent_of_their_mean_size": 7.5}, "r²SCAN-D4 against ωB97M-V": {"on_each_member's_sign": {"agree": 3, "disagree": 0}, "on_each_pair's_order": {"agree": 3, "disagree": 0}, "mean_difference": -0.243, "mean_absolute_difference_as_percent_of_the_mean_size": 2.9, "mean_absolute_difference_in_changes_between_members_as_percent_of_their_mean_size": 12.5}, "B2GP-PLYP-D3(BJ) against ωB97M-V": {"on_each_member's_sign": {"agree": 3, "disagree": 0}, "on_each_pair's_order": {"agree": 3, "disagree": 0}, "mean_difference": -0.173, "mean_absolute_difference_as_percent_of_the_mean_size": 2.1, "mean_absolute_difference_in_changes_between_members_as_percent_of_their_mean_size": 10.0}, "CCSD(T) against ωB97M-V": {"on_each_member's_sign": {"agree": 3, "disagree": 0}, "on_each_pair's_order": {"agree": 3, "disagree": 0}, "mean_difference": -0.06, "mean_absolute_difference_as_percent_of_the_mean_size": 0.9, "mean_absolute_difference_in_changes_between_members_as_percent_of_their_mean_size": 9.4}}}, {"quantity": "the adiabatic electron affinity, in eV", "methods_and_checks": ["Single points in PySCF, in a triple-zeta basis with diffuse functions (quadruple zeta for CCSD(T)), on ωB97X-D3(BJ) structures, with a shared spin–orbit shift and, unless the value is vertical, zero-point energy. A member may never have been made. Each ion has the lowest form that any start reached. Other isomers weren't searched for, and may lie lower. The check that follows covers only the members that are marked as within it. On 36 measured adiabatic electron affinities of transition metals' compounds (mostly oxides and carbonyls, with only two halides), ωB97M-V is off by a mean of 0.20 eV (9.8%), which passes the limit of 12% that was set beforehand, as do its trends."], "members": [{"member": "MoCl3", "ωB97M-V": 2.52, "PBE0-D3(BJ)": 2.4, "r²SCAN-D4": 2.31, "B2GP-PLYP-D3(BJ)": 2.39, "CCSD(T)": 2.48}, {"member": "MoCl2(OH)", "ωB97M-V": 1.85, "PBE0-D3(BJ)": 1.77, "r²SCAN-D4": 1.73, "B2GP-PLYP-D3(BJ)": 1.77, "CCSD(T)": 1.85}, {"member": "Mo(OH)3", "note": "In the reference determinant of CCSD(T), Mo(OH)3⁻ is a mixture of spins (⟨S²⟩ is 2.20, against 2.00 for a pure triplet), which makes CCSD(T) and B2GP-PLYP-D3(BJ) less sure.", "ωB97M-V": 0.73, "PBE0-D3(BJ)": 0.65, "r²SCAN-D4": 0.72, "B2GP-PLYP-D3(BJ)": 0.68, "CCSD(T)": 0.85}], "agreement": {"margin": 0.05, "all methods": {"on_each_member's_sign": {"agree": 3, "disagree": 0}, "on_each_pair's_order": {"agree": 3, "disagree": 0}}, "PBE0-D3(BJ) against ωB97M-V": {"on_each_member's_sign": {"agree": 3, "disagree": 0}, "on_each_pair's_order": {"agree": 3, "disagree": 0}, "mean_difference": -0.0933, "mean_absolute_difference_as_percent_of_the_mean_size": 5.5, "mean_absolute_difference_in_changes_between_members_as_percent_of_their_mean_size": 2.2}, "r²SCAN-D4 against ωB97M-V": {"on_each_member's_sign": {"agree": 3, "disagree": 0}, "on_each_pair's_order": {"agree": 3, "disagree": 0}, "mean_difference": -0.113, "mean_absolute_difference_as_percent_of_the_mean_size": 6.7, "mean_absolute_difference_in_changes_between_members_as_percent_of_their_mean_size": 11.2}, "B2GP-PLYP-D3(BJ) against ωB97M-V": {"on_each_member's_sign": {"agree": 3, "disagree": 0}, "on_each_pair's_order": {"agree": 3, "disagree": 0}, "mean_difference": -0.0867, "mean_absolute_difference_as_percent_of_the_mean_size": 5.1, "mean_absolute_difference_in_changes_between_members_as_percent_of_their_mean_size": 4.5}, "CCSD(T) against ωB97M-V": {"on_each_member's_sign": {"agree": 3, "disagree": 0}, "on_each_pair's_order": {"agree": 3, "disagree": 0}, "mean_difference": 0.0267, "mean_absolute_difference_as_percent_of_the_mean_size": 3.1, "mean_absolute_difference_in_changes_between_members_as_percent_of_their_mean_size": 8.9}}}, {"quantity": "the peak of the total cross section for ionisation by electrons, in Å²", "methods_and_checks": ["The binary-encounter-Bethe (BEB) model, on PySCF's Hartree–Fock orbitals with its threshold moved to DFT's ionisation energy, or on G₀W₀'s levels from ωB97X-D3(BJ). Both have core potentials beyond Ne. On 1 measured peak cross section of a transition metal's compound, BEB on Hartree–Fock's levels is off by 0.30 Å² (2.0%), but that is too few to judge."], "members": [{"member": "MoCl3", "BEB on Hartree–Fock's levels": 13.3, "BEB on G₀W₀'s levels": 15.2}, {"member": "MoCl2(OH)", "BEB on Hartree–Fock's levels": 12.0, "BEB on G₀W₀'s levels": 14.1}, {"member": "Mo(OH)3", "BEB on Hartree–Fock's levels": 9.79, "BEB on G₀W₀'s levels": 11.9}], "agreement": {"BEB on G₀W₀'s levels against BEB on Hartree–Fock's levels": {"on_each_member's_sign": {"agree": 3, "disagree": 0}, "on_each_pair's_order": {"agree": 3, "disagree": 0}, "mean_difference": 2.04, "mean_absolute_difference_as_percent_of_the_mean_size": 17.4, "mean_absolute_difference_in_changes_between_members_as_percent_of_their_mean_size": 6.0}}}, {"quantity": "the mean static electronic polarisability, in Å³", "methods_and_checks": ["ωB97M-V without its VV10 term, in PySCF, with all electrons in x2c-TZVPPall and diffuse functions. The polarisability is the electronic part alone, from the dipole in small static fields. The check that follows covers only the members that are marked as within it. On 16 measured polarisabilities (of hydrides, halides, three metallocenes and OsO4), ωB97M-V is off by a mean of 0.31 Å³ (3.6%), which passes the limit of 6% that was set beforehand, as do its trends."], "members": [{"member": "MoCl3", "ωB97M-V": 12.4}, {"member": "MoCl2(OH)", "ωB97M-V": 10.8}, {"member": "Mo(OH)3", "ωB97M-V": 8.04}]}]}